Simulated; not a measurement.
{"formula": "Ru2Ge3", "space_group": "P-4c2", "property": "each d shell's own U and V, and the gap and moments with them", "method": {"name": "linear response for U and V, starting from the crystal as relaxed in r²SCAN", "program": "dft", "settings": {"element": "Ru"}, "run_in": "PBEsol+U", "as_run": ["The DFT code calculated U by linear response in PBEsol, without spin and with no atom moved, and repeated that until U was self-consistent."], "by_quantity": ["band gap: PBEsol with its own U and V; with U alone"], "in_general": "U, the repulsion within a d shell, and V, that with the ligands' p shells, come from their occupations' response to shifted levels, self-consistently in PBEsol, on the ground state's structure and magnetic order. A U belongs to its functional and orbitals, here the 2+ ions'. Gaps missed measured ones by 0.7 eV on average. A 3d oxide's valence top can be falsely O p, as in LiCoO₂. The DFT code calculates the states, their responses and each U and V. Our own scripts take means, gaps and orbitals' shares from its outputs, and the middle of any V that it gives only as a range.", "caveats": ["A U is meant for localised electrons, and where the d bands are wide, as in most alloys, it may make a gap or a moment worse. Our tests against measured gaps had only oxides, chalcogenides and halides.", "U and V are calculated, but the orbitals on which they act were chosen here partly for giving gaps nearer to some measured ones, perhaps including this crystal's."]}, "notes": ["A U is meant for localised electrons, and where the d bands are wide, as in most alloys, it may make a gap or a moment worse. Our tests against measured gaps had only oxides, chalcogenides and halides."], "values": {"mean_U_by_linear_response_in_eV": 5.06, "mean_V_to_the_ligands_by_linear_response_in_eV": null, "band_gap_by_PBEsol+U+V_in_eV": "0.21 (with U alone)", "largest_moment_of_an_atom_by_PBEsol+U+V_in_μB": "0 (with U alone)", "d_share_of_the_valence-band_top_by_PBEsol+U+V_in_%": "7 (with U alone)"}, "structure": {"cell": {"a": 5.736, "c": 9.278}, "sites": [["Ru", "2a", 0, 0, 0.25], ["Ru", "2d", 0.5, 0.5, 0], ["Ru", "4i", 0, 0.5, 0.1233], ["Ge", "4e", 0.3265, 0.3265, 0.25], ["Ge", "8j", 0.1517, 0.2823, 0.9143]], "relaxed_in": "r²SCAN", "starting_structure": "a calculated one from the Materials Project"}, "notes_on_the_results": {"notes": ["The DFT code calculated U by linear response in PBEsol, without spin and with no atom moved, and repeated that until U was self-consistent.", "U: Ru1 5.01, Ru2 5.10 and Ru3 5.06 eV. The term between neighbours, V, is calculated here only for bonds to C, N, P, As, Sb, O, S, Se, Te, F, Cl, Br or I, and these atoms have none.", "Raising the d levels of one Ru atom drives electrons out of its shell at 0.751 per eV with the potential held, and at 0.156 once the other electrons have responded, on average over the Ru atoms. U is roughly the difference of those two rates' reciprocals.", "Occupations of the natural d orbitals, out of 1: Ru1, 7.27 electrons, 0.84, 0.80, 0.73, 0.65, 0.61 of each spin; Ru2, 7.23 electrons, 0.83, 0.72 × 3, 0.62 of each spin; Ru3, 7.26 electrons, 0.84, 0.79, 0.73, 0.64 × 2 of each spin.", "Band gap: U gives 0.21 eV, and plain PBEsol gives 0.36 eV.", "Within 0.3 eV of the k-mesh's band edges, the valence band is 7% Ru d and 93% other orbitals, and the conduction band 77% Ru d and 23% other orbitals. Here d is counted on the 2+ ions' orbitals, and the other orbitals are all the rest, such as s bands and the other cations' empty shells."]}, "run_times": {"this_calculation": ["PBEsol+U self-consistent Hubbard parameters by DFPT with ground states and bands (20 atoms, 54 k-points, 2-point q-mesh): 3.8 min on 32 vCPUs (Intel Xeon)."]}}